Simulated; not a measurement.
{"title": "A matched pair for the selective deposition of Mo: MoCl₅, with BuSH as the inhibitor, on Cu(110) and on SiO₂", "precursor": "MoCl₅ [molybdenum pentachloride]", "inhibitor": "BuSH [butanethiol]", "series": ["Selective deposition: MoCl₅ [molybdenum pentachloride], after BuSH [butanethiol], on two surfaces. The first is each member in turn, and the second is amorphous SiO₂ with 4.1 OH per nm²"], "method": "Plane-wave PAW DFT, on periodic slabs. Learned potentials quenched any glass and proposed the poses and paths, and r²SCAN+rVV10 refined the lowest, so it gives the structures, bond lengths and charges. The other functionals' energies are single points on those structures, with hybrids only where the slab has a gap. A lower pose or path may exist, and only a few sorts of first reaction were searched. On a layer those were up to three sorts at what is left of the surface, and one attack on the inhibitor.", "known_errors": "Such calculations failed our test of whether they predict a measured selectivity. A kinetic rule, which we fixed beforehand, turned their energies into a call of growth on one surface, on the other, or with no selectivity. It was right for 22 of 50 published cases (44%), where always saying “no selectivity” is right for 25. Of the 25 selective cases it got 6 and had 3 backwards, and it called 9 of the other 25 selective. Where all the functionals agreed it was right for 19 of 38. On 24 further cases it got 11, as does that same guess. This tests the slabs, the energies and that rule together, and says nothing of any one energy's accuracy. The simpler comparisons of rates that are given here weren't tested themselves, and neither they nor the methods' agreement should be read as a forecast of whether or where a film grows. Each surface is one small, ideal patch, which is taken to stay as it is. A rate is that of the most reactive site that was found, however scarce, so a face with few such sites can seem as reactive as one with many. Steps, grain boundaries, dirt, later reactions, the precursor's decomposition in the gas and the growth of nuclei are left out, so a ratio of first steps' rates isn't a film's selectivity. This method's transition states missed our check against measurements: r²SCAN+rVV10 put 18 of 19, mostly of small molecules on silicon and metals, lower against the gas than experiments do, and was off by 0.38 eV on average (76% of their mean size, or 3.7 decades in a rate at 250 °C), and rev-vdW-DF2 by 0.30 eV (59%). A second check judged r²SCAN+rVV10's mean errors by pass marks that we fixed beforehand. Its measurements are mostly of small molecules, and its desorptions mostly of weakly bound ones, near 200 K. The 55 free-energy barriers to desorption from metals were 22% off, mostly too high, which passes, but is no better than guessing one value for all (rev-vdW-DF2 was 30% off, mostly too low, and misses). Without Au and Ag r²SCAN+rVV10's error is 32%, which would miss. The 31 on bare oxides and graphite were 18% off, which passes (rev-vdW-DF2 was 29% off, and misses). The 20 prefactors of desorption were 1.5 decades off, mostly too high, which only just passes, but is no better than guessing one value for all. The 16 free-energy barriers to a first reaction on metals were 26% off, mostly too low, which misses (rev-vdW-DF2 was 26% off, mostly too low, and misses). The 14 free-energy barriers to a layer's decomposition on metals were 51% off, mostly too high, which misses, and is no better than guessing one value for all (rev-vdW-DF2 was 50% off, and misses). The worst was four times too high, in a perfect layer that left its fragments no free site, and 3 more layers gave no value. The 10 chances that a precursor reacts at a collision were 4.2 decades off, too high in 8, which misses, and is no better than guessing one value for all (rev-vdW-DF2 was 4.0 decades off, too high in 8, and misses). About half of those references are our estimates from the dose that saturates a face, whereas the calculation is for its best site. The 12 chances that H₂ or CH₄ reacts at a collision with a metal were 1.6 decades off, too high in 12, which passes (rev-vdW-DF2 was 1.0 decades off, too high in 10, and passes). The 43 full layers' densities were 27% off, which misses. On metals the outcome was right for 42 of 43 molecules that react on heating, and 18 of 27 that leave whole, which misses. Another 5 of its slowest cases hadn't ended. No rate was checked for a precursor of Mo, Ru or Hf, on a native oxide, or for any precursor on a layer. The SiO₂ slab isn't in its lowest form. The values here count from the slab as it was prepared, unless they say otherwise.", "definitions": "Energies are electronic ones, in eV, with no zero-point term. A binding energy, a top and a reaction energy count from the surface and the molecule apart, and are negative where they lie lower. A reaction's top is its highest saddle, or what stands in for one, and its products may lie higher still. Its barrier is that top above the whole molecule's bound state, as it's given. No barrier was searched between that state and the gas or a path's start, so the desorption barrier is taken as the binding's size. A reaction's values are those of the site where its path was followed, and its product may lie lower at another. A table of the fastest reaction's rates takes each method's own fastest at each temperature. But on a layer each reaction's way in from the gas was followed too, and gives the top where it's the harder step. A layer's loss counts from the intact layer, with any co-reactant apart. It's that of one of the better-held molecules, so a weaker one may go sooner, and the last ones later. A method that has no value for it is given r²SCAN+rVV10's in the fates. Those and the uptakes are a freshly dosed layer's, before any co-reactant. A star marks what is bound to the surface, and ·H a molecule or ligand that has taken up a hydrogen.", "rates": {"about": "Rates are by transition-state theory, from each named method's energies on r²SCAN+rVV10's structures, with a value for each temperature. The spread is the range of the methods' logarithms. rev-vdW-DF2 and optB88-vdW are close kin, so their agreement shows little. Gases are ideal, with their translation, rigid rotation, symmetry number and spin. Calculated vibrations are r²SCAN+rVV10's harmonic ones, of the whole molecule and of the surface's light atoms that it engages. A small imaginary one counts as real, and any under 50 cm⁻¹ is raised to that. Vibrations from the clean face are r²SCAN+rVV10's harmonic ones for the same sort of state without the inhibitor, so they leave out any entropy that crowding takes. Estimated vibrations come from a rule of ours, which turns a gas's rigid motions into soft vibrations and is fitted to calculated ones, so their prefactors are only typical ones. On 919 calculated states, most of them outside that fit, it misses the free energy's thermal part by 12% on average (about 13-fold in a rate at 280 °C), and by far more with bulky ligands, so it's shifted to match a like calculated state where there is one. Every site is taken to cover 0.2 nm², to match the calculated one, to ignore its neighbours and to trap each molecule that strikes it while it's empty. Desorption follows from that by detailed balance. “At once” marks a constant over kT/h, about 10¹³ s⁻¹, where this theory fails and no spread is given. A reaction's rate is how fast an unreacted site is converted for good, if that were its only reaction. A product can fall back until its by-product leaves, or until a further step uses it up, which is assumed to take a second. Only the time that a site spends unreacted is counted, unless a reaction's note says otherwise, so a rate can exceed that step's. A layer's group that leaves as a molecule counts as lost only once it's in the gas. An H atom that splits off an arriving molecule on a metal is assumed not to return. The rate includes the wait for a molecule, so it can't exceed the collisions, and methods that all reach that limit may still differ on the barrier. Tunnelling, other conformers and a weakly bound molecule's free gliding are left out, so the spread isn't the whole error. These are single steps on an ideal face, and not rates of growth.", "celsius": [250, 400, 550], "pressures_Pa": {"precursor": 10, "inhibitor": 100}}, "surfaces": {"Cu(110)": {"is": "bare Cu(110)", "work_function_eV": {"r²SCAN+rVV10": 4.54}}, "SiO₂": {"is": "amorphous SiO₂ with 4.1 OH per nm²", "note": "This is one patch of 1.5 nm² of one glass, whose sites differ from each other and from other patches'. It has strained small rings, and hollows about 5 Å deep.", "slab's_band_edges_from_the_vacuum_eV": {"r²SCAN+rVV10": {"highest_filled": -8.15, "lowest_empty": -1.93}, "HSE06-D3(BJ)": {"highest_filled": -9.09, "lowest_empty": -1.75}}}}, "precursor_on_the_clean_surfaces": {"Cu(110)": {"cell": "1.08 nm², 72 atoms before the gas, 4×4 k-points and 510 eV", "whole_molecule": {"held_by": "6 bonds between its Cl and the face's Cu and 2 bonds between its Mo and the face's Cu", "shortest_distances_Å": {"its Cl to the face's Cu": 2.21, "its Mo to the face's Cu": 2.85}, "its_most_stretched_bond": "Mo–Cl, by 14%", "bader_charge_of_the_bound_molecule_e": -1.19, "binding_energy_eV": {"r²SCAN+rVV10": -5.22, "rev-vdW-DF2": -3.84, "optB88-vdW": -3.86, "spread": "1.38 eV (26%)"}, "vibrations": "calculated", "desorption": {"log10_prefactor_per_second_at_400_C": 17.8, "log10_rate_constant_per_second": {"r²SCAN+rVV10": [-31.2, -20.2, -13.3], "rev-vdW-DF2": [-17.9, -9.9, -4.9], "optB88-vdW": [-18.1, -10.1, -5.0], "spread": [13.3, 10.3, 8.4]}}}, "fastest_reaction_by_r²SCAN+rVV10_at_400_C": {"equation": "MoCl₅ → MoCl₄* + Cl*", "doubts": ["Some of these results are doubtful; see the notes after them."], "sort": "scission of its Mo–Cl bond", "lengths_at_its_top_Å": {"Mo–Cl, parting": 4.07}, "bader_charge_of_the_gas's_atoms_at_its_end_e": -1.59, "reaction_energy_eV": {"r²SCAN+rVV10": -5.97, "rev-vdW-DF2": -4.45, "optB88-vdW": -4.43, "spread": "1.54 eV (26%)"}, "vibrations": "calculated", "log10_prefactor_per_second_at_400_C": 12.7, "notes_on_the_results": {"doubts": ["Its saddle is very loose, or another motion's.", "Its reaction energy is that of a lower form of the product, to which no way was calculated."]}}}, "SiO₂": {"cell": "1.45 nm², 101 atoms before the gas, 1×1 k-points and 540 eV", "whole_molecule": {"held_by": "1 bond between its Mo and the face's O and 1 hydrogen bond between its Cl and the face's H", "shortest_distances_Å": {"its Mo to the face's O": 2.28, "its Cl to the face's H": 2.11}, "bader_charge_of_the_bound_molecule_e": -0.04, "binding_energy_eV": {"r²SCAN+rVV10": -1.08, "rev-vdW-DF2": -0.9, "optB88-vdW": -1.18, "HSE06-D3(BJ)": -1.15, "spread": "0.28 eV (26%)"}, "vibrations": "calculated", "desorption": {"log10_prefactor_per_second_at_400_C": 17.6, "log10_rate_constant_per_second": {"r²SCAN+rVV10": [8.3, 10.4, 11.7], "rev-vdW-DF2": [10.0, 11.7, 12.8], "optB88-vdW": [7.4, 9.7, 11.1], "HSE06-D3(BJ)": [7.6, 9.9, 11.3], "spread": [2.6, 2.0, 1.7]}}}, "fastest_reaction_by_r²SCAN+rVV10_at_400_C": {"equation": "O–H* + MoCl₅ → O–MoCl₄* + HCl", "doubts": ["Some of these results are doubtful; see the notes after them."], "sort": "exchange of its Cl with the face's O–H", "lengths_at_its_top_Å": {"O–H, parting": 1.83, "H–Cl, forming": 1.31, "Mo–O, forming": 1.96}, "reaction_energy_with_the_by_product_in_the_gas_eV": {"r²SCAN+rVV10": -0.2, "rev-vdW-DF2": -0.15, "optB88-vdW": -0.4, "HSE06-D3(BJ)": -0.35, "spread": "0.25 eV (125%)"}, "the_same_with_the_product_settled_to_a_lower_form_which_the_rates_do_not_use_eV": {"r²SCAN+rVV10": -0.67, "rev-vdW-DF2": -0.5, "optB88-vdW": -0.65, "HSE06-D3(BJ)": -0.72, "spread": "0.22 eV (33%)"}, "desorption_barrier_of_the_by_product_eV": {"r²SCAN+rVV10": 0.34, "rev-vdW-DF2": 0.31, "optB88-vdW": 0.4, "HSE06-D3(BJ)": 0.37, "spread": "0.09 eV (26%)"}, "vibrations": "calculated", "log10_prefactor_per_second_at_400_C": 13.3, "notes_on_the_results": {"doubts": ["Another proposed path, which might be lower, came to nothing in DFT."]}}, "other_reactions": [{"equation": "MoCl₅ → MoCl₄* + Cl*", "no_result": "DFT followed it, but its top, its product or its rate was unsound, so its values are left out. As calculated it wasn't clearly faster than those that are given, though it might be."}]}}, "inhibitor_on_the_clean_surfaces": {"Cu(110)": {"cell": "1.08 nm², 72 atoms before the gas, 4×4 k-points and 510 eV", "whole_molecule": {"held_by": "2 bonds between its S and the face's Cu", "shortest_distances_Å": {"its S to the face's Cu": 2.25}, "bader_charge_of_the_bound_molecule_e": -0.01, "binding_energy_eV": {"r²SCAN+rVV10": -1.38, "rev-vdW-DF2": -1.06, "optB88-vdW": -1.1, "spread": "0.32 eV (23%)"}, "vibrations": "calculated", "desorption": {"log10_prefactor_per_second_at_400_C": 17.1, "log10_rate_constant_per_second": {"r²SCAN+rVV10": [4.8, 7.6, 9.3], "rev-vdW-DF2": [8.0, 10.0, 11.3], "optB88-vdW": [7.5, 9.7, 11.0], "spread": [3.2, 2.4, 2.0]}}}, "fastest_reaction_by_r²SCAN+rVV10_at_400_C": {"equation": "BuSH → SBu* + H*, by S–H scission", "doubts": ["Some of these results are doubtful; see the notes after them."], "sort": "scission of its S–H bond", "lengths_at_its_top_Å": {"S–H, parting": 1.77}, "bader_charge_of_the_gas's_atoms_at_its_end_e": -0.7, "vibrations": "calculated", "log10_prefactor_per_second_at_400_C": 13.1, "notes_on_the_results": {"doubts": ["By r²SCAN+rVV10 at 400 °C its H could return within a second, so its rate holds only if that H is carried off.", "Its reaction energy is that of a lower form of the product, to which no way was calculated."]}}, "other_reactions": [{"equation": "BuSH → SH* + C₄H₉*"}]}, "SiO₂": {"cell": "1.45 nm², 101 atoms before the gas, 1×1 k-points and 540 eV", "whole_molecule": {"held_by": "2 hydrogen bonds between its S and the face's H", "shortest_distances_Å": {"its S to the face's H": 2.17}, "bader_charge_of_the_bound_molecule_e": 0.09, "binding_energy_eV": {"r²SCAN+rVV10": -0.94, "rev-vdW-DF2": -0.9, "optB88-vdW": -1.14, "HSE06-D3(BJ)": -1.03, "ωB97M-V": -0.94, "spread": "0.24 eV (26%)"}, "vibrations": "calculated", "desorption": {"log10_prefactor_per_second_at_400_C": 17.2, "log10_rate_constant_per_second": {"r²SCAN+rVV10": [9.5, 11.2, 12.3], "rev-vdW-DF2": [9.9, 11.6, 12.6], "optB88-vdW": [7.5, 9.7, 11.1], "HSE06-D3(BJ)": [8.6, 10.6, 11.8], "ωB97M-V": [9.5, 11.3, 12.3], "spread": [2.4, 1.9, 1.5]}}}, "fastest_reaction_by_r²SCAN+rVV10_at_400_C": {"equation": "OH* + BuSH → SBu* + H₂O", "sort": "condensation of its S–H with the face's O–H group", "lengths_at_its_top_Å": {"S–H, parting": 1.68, "Si–O, parting": 1.74, "H–O, forming": 1.16, "Si–S, forming": 2.47}, "desorption_barrier_of_the_by_product_eV": {"r²SCAN+rVV10": 0.2, "rev-vdW-DF2": 0.06, "optB88-vdW": 0.13, "HSE06-D3(BJ)": 0.06, "ωB97M-V": 0.17, "spread": "0.14 eV (70%)"}, "vibrations": "calculated", "log10_prefactor_per_second_at_400_C": 11.9}, "other_reactions": [{"equation": "BuSH → SBu* + H*, by S–H scission, opening one of the face's Si–O bonds", "notes_on_the_results": {"doubts": ["At 400 °C its product mostly falls back.", "A path with a saddle 0.12 eV lower was passed over, for its poorer product or its other stages."]}}]}}, "inhibitor_layers": {"Cu(110)": {"form": "a layer of C₄H₉S from BuSH, held by S–Cu bonds (BuSH → C₄H₉S* + ½ H₂)", "molecules_in_the_cell": 6, "molecules_per_nm2": 5.6, "height_Å": 7.2, "bonds_to_the_face": {"S–Cu": {"for_each_molecule": 2.0, "mean_Å": 2.29}}, "share_of_the_face_hidden_from_above": 0.99, "widest_opening_from_above_Å": 0.5, "widest_opening_with_one_missing_Å": 0.8, "energy_of_adding_the_first_eV": {"r²SCAN+rVV10": -2.01, "rev-vdW-DF2": -1.66, "optB88-vdW": -1.75, "spread": "0.35 eV (17%)"}, "loss_by_heat": {"equation": "C₄H₉S* → C₄H₉* + S*", "doubts": ["Some of these results are doubtful; see the notes after them."], "reaction_energy_eV": {"r²SCAN+rVV10": 0.27, "rev-vdW-DF2": 0.34, "optB88-vdW": 0.34, "spread": "0.07 eV (26%)"}, "vibrations": "calculated and estimated", "log10_rate_of_crossing_its_top_per_molecule_per_second": {"r²SCAN+rVV10": [4.4, 6.5, 7.8], "rev-vdW-DF2": [2.8, 5.2, 6.8], "optB88-vdW": [2.7, 5.1, 6.6], "spread": [1.7, 1.4, 1.2]}, "notes_on_the_results": {"doubts": ["By r²SCAN+rVV10 at 400 °C its product mostly falls back, so its rate of crossing is an upper limit on its decomposing by this path.", "In C₄H₉S* → C₄H₉* + S* nothing was followed to the gas. Its products were reached by no joined path, and may still lie far above their lowest places. So the molecule may decompose nearly as fast as it crosses that top.", "Its reaction energy is that of a lower form of the product, to which no way was calculated.", "In the products of C₄H₉S* → C₄H₉* + S* one of the face's Cu atoms has moved 2.1 Å from its site, which their energy includes."]}}}, "SiO₂": {"form": "a layer of C₄H₉S from BuSH, held by S–Si bonds, in place of some of the face's OH (BuSH + OH* → C₄H₉S* + H₂O)", "molecules_in_the_cell": 5, "molecules_per_nm2": 3.4, "height_Å": 3.5, "bonds_to_the_face": {"S–Si": {"for_each_molecule": 1.0, "mean_Å": 2.11}}, "share_of_the_face_hidden_from_above": 0.94, "widest_opening_from_above_Å": 1.6, "widest_opening_with_one_missing_Å": 2.4, "face's_protons_left_in_the_cell": {"O–H": 1}, "energy_of_adding_the_first_eV": {"r²SCAN+rVV10": 0.24, "rev-vdW-DF2": 0.19, "optB88-vdW": 0.06, "HSE06-D3(BJ)": 0.06, "ωB97M-V": 0.2, "spread": "0.18 eV (75%)"}, "notes_on_the_results": {"doubts": ["By r²SCAN+rVV10 this form wouldn't be taken up in 100 s at 100 Pa and then stay for a second, between 100 and 300 °C, so the layer may not form.", "At 200 °C, with the inhibitor at 100 Pa and what it gives off at 0.1 Pa, this layer's free energy is about 1.7 eV a cell above that of the clean face, by r²SCAN+rVV10 and a lone molecule's thermal terms. So it would fill only with more of the inhibitor, or less of that gas."]}}}, "precursor_on_a_full_layer": {"SiO₂": "It wasn't calculated, since this layer isn't shown to stay at any of these temperatures, by any of the methods."}, "precursor_on_a_layer_with_one_molecule_missing": {"Cu(110)": {"note": "These take the layer as given, though r²SCAN+rVV10 doesn't show it to stay at 250 or 400 or 550 °C.", "cell": "1.08 nm², with 142 atoms in the slab and its layer, 2×2 k-points and a cutoff of 510 eV", "doubts": ["Some of these results are doubtful; see the notes after them."], "whole_molecule": {"held_by": "the charge that it has traded with the surface, with no bond or hydrogen bond, going by distances", "shortest_distances_Å": {"its Cl to an inhibitor's H": 2.67}, "height_of_its_Mo_above_the_undisturbed_layer's_highest_heavy_atom_Å": 0.8, "bader_charge_of_the_bound_molecule_e": -0.68, "binding_energy_eV": {"r²SCAN+rVV10": -1.62, "rev-vdW-DF2": -1.21, "optB88-vdW": -1.42, "spread": "0.41 eV (25%)"}, "vibrations": "estimated", "desorption": {"log10_prefactor_per_second_at_400_C": 16.8, "log10_rate_constant_per_second": {"r²SCAN+rVV10": [2.6, 5.8, 7.8], "rev-vdW-DF2": [6.6, 8.9, 10.3], "optB88-vdW": [4.6, 7.3, 9.0], "spread": [4.0, 3.1, 2.5]}}}, "notes_on_the_results": {"doubts": ["The whole precursor binds more strongly once it has entered between the inhibitors, which is listed as a reaction.", "The bound precursor is partly or wholly an ion, with no bond to the face or the layer. Such ions repel, so this binding holds only for about one to a cell, and doesn't show that they would fill the sites. No hybrid checked that transfer of charge, which semilocal functionals tend to overstate."]}}, "SiO₂": "It wasn't calculated, since this layer isn't shown to stay at any of these temperatures, by any of the methods."}, "comparison": {"about": "These are calculated steps on ideal slabs, and no forecast of whether or where a film grows, even where the methods agree. A rule that we built on such steps called 22 of 50 published cases of selective deposition rightly (44%), where always saying “no selectivity” gets 25. What follows comes from the same states as the rates above. The precursor's uptake is how often an empty site gains it for at least a second. Where the bound molecule stays that long, every collision is assumed to count, less any that a calculated saddle before that state turns back. Otherwise it's the collisions times the chance of its likeliest reaction that leaves its central atom there. It has a range where a product can fall back or carry that atom off, or where the whole molecule, if it ignored its neighbours, would fill most sites but leaves within a second, as the further step that uses that state up takes a second or no time. Where r²SCAN+rVV10 has a by-product leave within that second, its calculated exit is the further step, and gives no range. By our own criterion the inhibitor stays where a lone molecule takes the layer's form within 100 s at 100 Pa, and then can't return to the gas within a second. A form that loses an H to a metal, or an acidic one to a bare metallic nitride's N or a metal's adsorbed O (whose hop to the metal is assumed), stays instead unless it's over 0.2 eV uphill in free energy, with that H adsorbed or gone as H₂ at 0.1 Pa, and always where we lack the H's energy. The layer is then taken to be complete, unless heat removes one of its molecules, or takes one over the top of a scission on a metal (other than a β hydrogen's), within a second, which may only thin it, and the precursor then has no rate. Nor has it where a form that wouldn't last crosses such a top, or loses one of two fragments other than H, sooner than it returns to the gas. Otherwise, where no form stays the surface is taken to be clean, though a few molecules may still break there, and where only another form does, whose layer wasn't calculated, the precursor has no rate. A layer is full by our own cut-off on what a further molecule gains, and a missing molecule's site is as it was before the inhibitor came. Further bonds, cross-links and reactions of a molecule's leftover ligands are left out, and only a few sorts of loss were searched. A form that has given off a by-product is assumed not to return, though on a hydroxylated oxide it might, by taking a neighbouring OH's proton.", "the_inhibitor's_fate": {"Cu(110)": {"r²SCAN+rVV10": ["thins or decomposes", "thins or decomposes", "thins or decomposes"], "rev-vdW-DF2": ["thins or decomposes", "thins or decomposes", "thins or decomposes"], "optB88-vdW": ["thins or decomposes", "thins or decomposes", "thins or decomposes"]}, "SiO₂": {"r²SCAN+rVV10": ["reacts too slowly to stay", "reacts too slowly to stay", "reacts too slowly to stay"], "rev-vdW-DF2": ["reacts too slowly to stay", "reacts too slowly to stay", "reacts too slowly to stay"], "optB88-vdW": ["reacts too slowly to stay", "reacts too slowly to stay", "reacts too slowly to stay"], "HSE06-D3(BJ)": ["reacts too slowly to stay", "reacts too slowly to stay", "reacts too slowly to stay"], "ωB97M-V": ["reacts too slowly to stay", "reacts too slowly to stay", "reacts too slowly to stay"]}}, "log10_of_the_precursor's_uptake_on_Cu(110)_over_that_on_SiO₂": {"without the inhibitor": {"r²SCAN+rVV10": [1.0, 1.8, 2.2], "rev-vdW-DF2": [2.0, 2.5, 2.8], "optB88-vdW": [0.0, 0.4, 1.0], "spread": [2.0, 2.1, 1.8]}}, "at_400_C": {"the inhibitor": "By r²SCAN+rVV10, on Cu(110) the inhibitor thins or decomposes, and on SiO₂ it reacts too slowly to stay. On Cu(110) the layer's form lasts only if the H that it loses is carried off. On Cu(110) heat breaks up a better-held molecule of the layer in very roughly 10^-6 s (C₄H₉S* → C₄H₉* + S*, +0.3 eV), though its fragments may rejoin. What that leaves can differ from the calculated gap.", "without the inhibitor": "By r²SCAN+rVV10, on Cu(110) the precursor binds by 5.2 eV and stays, and is assumed to be taken up at every collision, which is an upper limit, as any barrier on its way in is left out. On SiO₂ the precursor is taken up by reacting (O–H* + MoCl₅ → O–MoCl₄* + HCl), at about 10^2 s⁻¹. On SiO₂ that reaction may have an easier way than the one that is given, so the rate may be too low. Its calculated uptake is at least tenfold faster on Cu(110) by r²SCAN+rVV10 and rev-vdW-DF2, but within tenfold on the two by optB88-vdW. It's over 1 s⁻¹ on both by all 3 methods."}}, "run_times": {"about": "Measured hours of all the calculations that this pair draws on, most of which other records share. A card is a GPU.", "programs": ["dft", "dft", "PET-MAD-S 1.6.0", "simple-dftd3 1.7"], "r²SCAN+rVV10": {"core_hours": 1537.55}, "rev-vdW-DF2": {"core_hours": 152.4}, "optB88-vdW": {"core_hours": 168.47}, "HSE06-D3(BJ)": {"core_hours": 1.54, "card_hours": 0.15}, "ωB97M-V": {"core_hours": 0.53, "card_hours": 0.15}, "searches, and other runs": {"core_hours": 536.82, "card_hours": 0.21}}}